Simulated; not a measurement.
{"property": "core-level binding energies and their shifts (XPS)", "surface": "Ru(0001), with a full layer of H in fcc hollows", "species": "O (oxygen atom), after a reaction on the surface. It has become OH (with H from the slab, bonded to the surface's Ru). Within the slab 3 Ru–H bonds opened.", "structure_from": "r²SCAN+rVV10 in our DFT code relaxed it, after a search with a learned potential. That search was for the whole adsorbate and met this product on the way, so other products may lie lower, and the barrier to it wasn't calculated. In that functional it lies at -4.90 eV from the clean slab and the free adsorbate.", "series": ["Core levels of the products of the adsorption of single atoms on Ru(0001), with a full layer of H in fcc hollows, changing the element", "Core levels of the products of the adsorption of O on Ru(0001), changing how the surface is ended"], "slab": "The slab was cut from the bulk crystal, with 4 atomic layers. The lowest 2 are held at the bulk's places. Here its cell has 64 Ru, 16 H and O in all, on 1.01 nm², which makes 0.99 of the added species per nm².", "definition": "A binding energy is the energy that takes one electron out of that atom's core shell, with the other electrons relaxed and the nuclei held, as in the main line of an X-ray photoelectron spectrum (XPS). It counts from the Fermi level. For a shift from a gas, the clean face's work function is added. A shift is this line less the other, so that a positive one is a higher binding energy. Its initial-state part is the change in the depth of the shell's Kohn–Sham level without a hole, and its final-state part is the rest, which is negative where the hole is better screened. Satellites, multiplets and vibrations are left out.", "method": "Plane-wave PAW DFT in VASP 6.6.1, in r²SCAN, RPBE and PBEsol, all on that one structure, with a cutoff of 450 eV, real-space projectors, Gaussian smearing of 0.15 eV, a shifted 3×3 mesh, and the Coulomb kernel cut off across the vacuum. The PAW files are Ru, H and O. Each energy is the difference of two self-consistent total energies, with and without the hole (ΔSCF). The hole is spherical and has no spin, and the rest of the core is frozen. The runs have no spin. The electron goes to the Fermi level. Our own classical correction, for a charge and its mirror image with the calculated dipole, takes out the repulsion of the hole's periodic images. Charges are Bader's, from critic2, and count the hole's own. They're only a rough guide to a shift, since a hole makes its atom's basin swell, and the border between two atoms of one element moves easily. So a species' gain of Bader electrons overstates what the hole draws from the slab, most of all where its atom is bonded to the surface. A bond here is a distance within about 0.4 Å of the sum of two covalent radii.", "scale": "The calculation gives only differences, so each functional is made to match one measured line of each element, which no shift depends on: O 1s at 539.9 eV in H2O gas (as given by Ozaki et al., 2016); Ru 3d5/2 at 280 eV from the Fermi level in ruthenium (as given by the X-Ray Data Booklet).", "known_errors": "Our lab check was on faces of metals, clean and with atoms or small molecules. r²SCAN missed 19 measured shifts of the substrate's own top atoms by 0.07 eV on average, or 20% of their mean size (RPBE by 0.06 eV and PBEsol by 0.06 eV), and by 0.1 at most, and had the right sign in 15 of the 15 of 0.2 eV or more. It missed 34 binding energies by 0.20 eV on average, or 0.05% (RPBE by 0.26 eV and PBEsol by 0.27 eV), and by 0.7 at most. In a change of those from one species or surface to another it missed by 0.29 eV, or 23% of the changes' mean size. That met our own marks. On the molecules by which we chose the PAW files, r²SCAN's shifts differed on average from those of all-electron PySCF, whose whole core relaxes, by 0.03 eV for O (2%; 8 molecules; 0.05 eV in the final-state part alone) and 0.34 eV for Ru (5%; 3 molecules; 0.07 eV in the final-state part alone). In tests on Al, Cu or Ru, a line moved by 0.02 eV on average and 0.07 at most with the holes twice as far apart, at the same coverage (6 holes, in PBEsol); by 0.01 eV on average and 0.02 at most with a finer k-mesh (6 holes, in PBEsol); by 0.04 eV on average and 0.14 at most with a cutoff of 600 eV and exact projectors (6 holes, in r²SCAN). At the top of a tall species the holes' distance moved one by 0.11 eV. No thicker slab of a metal was tested. No shift of a surface species from a free molecule was checked against measurements, and such a one also has the error of the face's vacuum level. The lines are for this coverage, and include the field of the species in the other cells. In three PBEsol tests outside metals, a quarter of the coverage moved a line by 0.14 to 0.37 eV, or 14 to 27% of the species' change to the vacuum level. A line also depends on its structure: bonds 0.02 Å shorter moved one molecule's Hf 4f by 0.22 eV.", "substrate": {"about": "Its own lines are of a hole in a supercell of 96 atoms of the bulk crystal, at the slab's calculated lattice. The scales' crystals have lattices of their own, so even a pure metal's line can differ a little from the one that sets its scale.", "binding_energy_eV": {"Ru 3d5/2": {"r²SCAN": 279.99, "RPBE": 280.0, "PBEsol": 279.99}}, "clean_face's_work_function_eV": {"r²SCAN": 5.0, "RPBE": 4.84, "PBEsol": 5.03}, "work_function_with_the_species_in_r²SCAN_eV": 4.53}, "lines": [{"line": "O 1s", "atom": "O1", "which_is": "O in OH, bonded to H, and to 3 Ru of the surface", "atoms_like_it_with_itself": 1, "bond_lengths_ang": {"H": [0.96], "surface Ru": [2.15, 2.15, 2.15]}, "height_over_the_clean_face's_outermost_heavy_atom_ang": 1.5, "binding_energy_eV": {"r²SCAN": 531.41, "RPBE": 531.41, "PBEsol": 531.6}, "shifts": [{"from": "free H2O's O bonded to 2 H", "eV": {"r²SCAN": -3.49, "RPBE": -3.65, "PBEsol": -3.27}, "initial-state_part_in_r²SCAN_eV": 1.8, "final-state_part_in_r²SCAN_eV": -5.29}], "in_r²SCAN": {"bader_charge_without_and_with_the_hole_e": [-1.16, -0.82], "species'_gain_of_bader_electrons_with_the_hole": 0.53, "correction_for_the_hole's_images_already_included_eV": -0.01}}, {"line": "Ru 3d5/2", "atom": "Ru2", "which_is": "surface Ru bonded to 2 H and 9 Ru, and to O of the species", "atoms_like_it_with_itself": 3, "bond_lengths_ang": {"H": [1.89, 1.89], "Ru": "2.62 to 2.74", "species O": [2.15]}, "height_over_the_clean_face's_outermost_heavy_atom_ang": 0.0, "binding_energy_eV": {"r²SCAN": 279.98, "RPBE": 279.98, "PBEsol": 279.97}, "shifts": [{"from": "the substrate's own line", "eV": {"r²SCAN": -0.02, "RPBE": -0.01, "PBEsol": -0.02}, "initial-state_part_in_r²SCAN_eV": 0.05, "final-state_part_in_r²SCAN_eV": -0.07}], "in_r²SCAN": {"bader_charge_without_and_with_the_hole_e": [0.29, -0.03], "correction_for_the_hole's_images_already_included_eV": 0.0}}], "agreement_of_the_functionals": {"shifts_whose_sign_they_agree_on": 1, "shifts_whose_sign_they_disagree_on": 0, "other_shifts_within_0.1_eV_of_zero_in_one_or_more": 1, "their_mean_span": "0.19 eV, or 11% of the shifts' mean size"}, "clean_face's_top_atoms'_binding_energies_in_r²SCAN_eV": ["Ru bonded to 3 H and 9 Ru, 0.0 Å deep: 279.77", "Ru bonded to 12 Ru, 2.1 Å deep: 280.10"], "structure": {"about": "In Å, with z along the outward normal. The atoms with lines are numbered, and the rest of the species and the slab's nearest atoms follow.", "cell_ang": [[10.788, 0.0, 0.0], [-5.394, 9.343, 0.0], [0.0, 0.0, 19.0]], "atoms": ["O1 0.00 0.00 0.00", "Ru2 1.31 0.76 -1.52", "H 0.01 0.00 0.96", "H 2.72 -0.01 -0.52", "H 1.34 2.36 -0.52", "Ru 0.00 -1.52 -1.52", "Ru -1.32 0.76 -1.52", "Ru 2.69 1.56 -3.61", "Ru 1.35 -0.78 -3.65", "Ru 0.00 1.56 -3.65", "Ru 2.71 -1.57 -1.54", "Ru 0.00 3.14 -1.53", "Ru 4.06 0.78 -1.53", "Ru 2.70 3.13 -1.52", "H -2.72 -0.01 -0.52", "H -1.37 -2.35 -0.52", "H -1.35 2.36 -0.52", "H 1.36 -2.35 -0.52", "H 4.04 2.33 -0.50", "Ru -2.72 -1.57 -1.53"]}, "run_times": ["the ground state of a slab in VASP, in PBEsol and then RPBE and then r²SCAN (81 atoms): 957 s on 16 vCPUs (AMD EPYC).", "a core hole of a slab in VASP, in PBEsol and then RPBE and then r²SCAN, 2 runs (81 atoms): 1,168 to 3,589 s each on 16 vCPUs (AMD EPYC)."]}